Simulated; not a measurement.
{"formula": "MgFeRhPt", "space_group": "F-43m", "property": "Bader charges", "method": {"name": "r²SCAN, with Bader's analysis of the density", "program": "our DFT code", "known_error": "In our tests on over 100 crystals, our DFT code's and VASP's mean charges of an element differed by 0.01 e in the median, and by about 0.3 e at most, in perchlorates, where our DFT code's match a calculation with all the electrons."}, "notes": ["A Bader charge is not an oxidation state: in a salt it's usually smaller, and in an alloy it also counts how the atoms share the space.", "Our own script averages the atoms' charges, and gives any maximum of the density on a bond between two like atoms of a non-metal or metalloid to those atoms.", "Electrons between the atoms, as in an electride, count as an atom's unless the density has a maximum there.", "The values leave out spin–orbit coupling.", "The remaining notes are on the crystal's structure and ground state.", "r²SCAN puts the magnetic metals Cr, Fe and Co too low in energy beside many of their compounds, so one that has been made can seem unstable, most of all where that element is among its competing phases.", "The magnetic orders were compared without spin–orbit coupling, which is strong on Rh, and can change which is lowest.", "r²SCAN can give a metal moments that are too large, or that the real one lacks, and can choose the wrong order."], "caution": "The crystal's structure or ground state is in some doubt; see the notes after the results.", "structure": {"cell": {"a": 6.114}, "sites": [["Mg", "4a", 0, 0, 0], ["Fe", "4b", 0.5, 0.5, 0.5], ["Rh", "4c", 0.25, 0.25, 0.25], ["Pt", "4d", 0.75, 0.75, 0.75]], "relaxed_in": "r²SCAN", "starting_structure": "a calculated one from the Alexandria database"}, "values": {"mean_charges_e": {"Mg": 1.61, "Fe": 0.75, "Rh": -0.87, "Pt": -1.5}, "mean_basin_volumes_Å3": {"Mg": 4.8, "Fe": 10.7, "Rh": 19.1, "Pt": 22.6}}, "ground_state": {"method": "r²SCAN", "program": "our DFT code", "energy_above_hull_meV_per_atom": 80, "magnetic_order": "ferromagnetic"}, "notes_on_the_results": {"notes": ["The remaining notes are on the crystal's structure and ground state.", "Spin–orbit coupling takes the ground state's density of states at the Fermi level from 0.83 to 0.66 per eV per atom. So large a change may come from a sharp peak, and is then unreliable."]}, "run_times": {"this_property": ["Our DFT code, r²SCAN single point with Bader charges (4 atoms, 15×15×15 k-mesh, spin-polarised): 40 s on 4 vCPUs (AMD EPYC)."]}}